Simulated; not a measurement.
{"step": "Al(CH3CH(CH2)CH3)(MeCp)* → Al(MeCp)* + CH3CH(CH2)CH3*", "abbreviations": {"CH3CH(CH2)CH3": "isobutyl, C4H9", "MeCp": "methylcyclopentadienyl, C6H7"}, "face": "D0₂₃-ZrAl₃(110)", "about": "Part of a network of reactions for the thermal atomic layer deposition of ZrAl3 on itself. The slab was cut from the crystal at rev-vdW-DF2's lattice (a = 4.007, c = 17.296 Å), and is 8.6 Å thick, with its lowest 57% of atoms held and Al outermost. In rev-vdW-DF2 it had the lowest surface energy of 26 endings of 5 low-index faces that aren't polar, each in its smallest cell, at chemical potentials midway between those of the film's equilibria with its two neighbouring solids. In rev-vdW-DF2's tests of this slab with Cl, CO and an adatom, a finer k-mesh than the energies' moved an energy of adsorption by up to 0.03 eV (1.9%), a wider cell (where the site was the same) by 0.01 eV (0.7%), and more held layers by 0.05 eV (3.6%), where the percentages are of those energies' mean size. The film is taken to be this form of the crystal, though it may grow in another, or be amorphous.", "method": "Plane-wave PAW DFT in our DFT code. rev-vdW-DF2 made the structures and vibrations, from starts that learned potentials proposed, and r²SCAN+rVV10, optB88-vdW and RPBE are single points on those structures. optB88-vdW is close kin to rev-vdW-DF2, so their agreement shows little, and RPBE has no dispersion, so it binds large fragments too weakly. A star marks what is adsorbed. Each fragment is alone in its cell on a clean face, where a film that grows is crowded and rough. Energies are electronic, with no zero-point energy unless they say so. The slab is Al110Zr30, with its lowest 80 atoms held, in a cell of 2.45 nm² by 27.5 Å, with a dipole correction. Its k-mesh is 2×2 shifted for structures and 2×2 shifted for energies, which are extrapolated from a Gaussian smearing of 0.2 eV. Each energy had a search for lower electronic states. rev-vdW-DF2's also tested for a magnet, and the other methods have spin only where it found one. Wavenumbers are with the slab held still, so by the reduced mass the stretch of a bond to one of its atoms is too low, by up to about half where that atom is much the lighter. Reactants and products are each at their lowest found, and apart, from runs that aren't among those timed here. Atoms count as bonded within 1.22 times the sum of their covalent radii plus 0.1 Å, and hollows of different stacking aren't told apart.", "search": "The learned potential PET-MAD began 18 scans and 40 guesses with the bonds half made, and refined the lowest, which it also tried at 24 other places. Another learned potential climbed from 32 copies of the lowest tops. DFT tried 5 of the lowest paths, and a lower one may exist. Moves between sites and conformers are taken to be faster than the step. One calculator jumped between all these structures, which is the likely cause of any warning on its trajectory's energy.", "known_errors": ["Against 15 barriers of small molecules on Ru, Rh, Ir and NiAl, derived from measurements (three are those of functionals that match molecular beams, one of them RPBE), the mean absolute error was 0.41 eV (46% of the mean size) in rev-vdW-DF2, 0.50 (55%) in r²SCAN+rVV10, 0.35 (39%) in optB88-vdW and 0.16 (18%) in RPBE. On average rev-vdW-DF2 put the 7 from the gas 0.56 eV (77%) too low, the 5 splittings on the surface 0.29 eV (31%) too low and the 3 recombinations 0.28 eV (22%) too high. In rev-vdW-DF2, 29 differences between them of over 0.2 eV (0.87 on average) were 58% off, and 86% had the right sign. So rev-vdW-DF2 missed our pass mark (0.2 eV and 25%, with differences under 50% off and 85% right in sign). RPBE met it. Trends between faces are barely tested. No measured case had a halogen, a precursor or a large ligand, or was on Mo or a silicide.", "In all 26 whole reactions that were checked against tabulated enthalpies (of metal halides, carbonyls and RuO₄), all four methods put the way from the gaseous precursor to the film too far uphill, by a mean 1.6 to 1.9 eV a molecule (47% to 57% of the mean size). Their spread doesn't show this error, and how it's shared among the steps is unknown.", "A random 162 steps were searched again on PET-MAD alone, about three times as hard and from another seed. In rev-vdW-DF2 its top was over 0.1 eV lower (about 14% of a typical barrier) in 24, and that much higher in 11. Only 10 of the lower ones were converged saddles that lead to the products, and those were at most 0.5 eV lower.", "As a test of the program alone, VASP made r²SCAN+rVV10 single points on the same structures for 1099 steps of smaller fragments without spin. Its barriers differed from our DFT code's by a mean 0.004 eV (0.6% of their mean size), and by at most 0.03."], "outcome": "The top is a saddle that was converged on DFT's forces, with a negative curvature along its mode. DFT relaxations from its two sides gave the structures before and after it. Those could stop at 0.05 eV/Å, so either may be a shelf and no true minimum.", "top_above_the_reactants_eV": {"rev-vdW-DF2": 0.14, "r²SCAN+rVV10": 0.13, "optB88-vdW": 0.18, "RPBE": 0.25, "range": "0.12 eV, 69% of their mean size (0.05 eV without RPBE)"}, "reaction_energy_eV": {"rev-vdW-DF2": -0.17, "r²SCAN+rVV10": -0.2, "optB88-vdW": -0.14, "RPBE": -0.41, "range": "0.27 eV, 117% of their mean size (0.06 eV without RPBE)", "signs": "agree"}, "rates": {"about": "By transition-state theory, at kT/h over the highest in free energy of the top and the two sides, with no tunnelling, diffusion or count of equivalent paths. Where two fragments meet, a constant is per site, and is to be multiplied by both coverages. The adsorbate's atoms vibrate harmonically on a rigid slab, with imaginary modes and those under 50 cm⁻¹ raised to that, which understates the entropy of what is loosely bound.", "°C": [200, 300, 400], "forward": {"rev-vdW-DF2_zero_point_change_to_the_top_eV": -0.01, "rev-vdW-DF2_prefactor_over_the_top_at_300_°C_per_s": "1.1e+12", "log10_rate_constant_per_s": {"rev-vdW-DF2": [10.6, 10.8, 11.0], "r²SCAN+rVV10": [10.7, 11.0, 11.1], "optB88-vdW": [10.1, 10.5, 10.7], "RPBE": [9.5, 9.9, 10.2], "range": [1.2, 1.1, 0.9], "range_without_RPBE": [0.6, 0.5, 0.4]}}, "backward": {"rev-vdW-DF2_zero_point_change_to_the_top_eV": -0.01, "rev-vdW-DF2_prefactor_over_the_top_at_300_°C_per_s": "4.3e+11", "log10_rate_constant_per_s": {"rev-vdW-DF2": [8.3, 8.9, 9.3], "r²SCAN+rVV10": [8.2, 8.8, 9.2], "optB88-vdW": [8.3, 8.9, 9.3], "RPBE": [4.6, 5.9, 6.7], "range": [3.7, 3.0, 2.6], "range_without_RPBE": [0.1, 0.1, 0.1]}}}, "in_rev-vdW-DF2": {"apart": {"Al(CH3CH(CH2)CH3)(MeCp)*": "Al to 2 Al and 1 Zr; C to 1 Al", "Al(MeCp)*": "Al to 4 Al and 1 Zr", "CH3CH(CH2)CH3*": "C to 1 Al"}, "along_the_path": {"before": {"eV_against_the_top_on_the_structures_mesh": -0.01, "parting_Al1–C2_Å": 2.14, "bonded": "Al to 3 Al and 1 Zr; C to 1 Al (×2)"}, "top": {"eV_against_the_top_on_the_structures_mesh": 0.0, "parting_Al1–C2_Å": 2.37, "bonded": "Al to 3 Al and 1 Zr; C to 1 Al"}, "after": {"eV_against_the_top_on_the_structures_mesh": -0.14, "parting_Al1–C2_Å": 3.64, "bonded": "Al to 3 Al and 1 Zr; C to 1 Al"}}, "at_the_top": {"bonds_to_the_slab_Å": {"Al1–Al(s)": [2.6, 2.86, 3.09], "Al1–Zr(s)": [2.71], "C2–Al(s)": [2.18]}, "own_bonds_Å": {"Al1–C2": 2.37, "C2–C5": 1.55, "C5–C7": 1.53, "C5–C11": 1.53, "C15–C19": 1.49, "Al1–C20": 2.09, "C19–C20": 1.45, "C20–C22": 1.46, "C22–C24": 1.39, "C19–C26": 1.4, "C24–C26": 1.44}, "bader_charge_e": -0.8, "bader_charges_e": {"Al1": 0.78, "C2": -0.81, "C5": 0.07, "C7": 0.01, "C11": 0.02, "C15": 0.02, "C19": -0.06, "C20": -0.51, "C22": -0.13, "C24": -0.11, "C26": -0.19}, "work_function_eV": {"clean": 4.21, "with_it": 3.81}, "d_band_centre_of_the_bonded_atoms_when_clean_eV": 1.24, "largest_move_of_a_slab_atom_Å": 0.17, "wavenumbers_cm-1": "27 46 48 56 79 91 104 120 129 135 143 151 201 216 232 243 284 302 335 390 394 422 439 513 577 615 631 734 767 800 812 823 870 893 921 926 937 955 985 987 1011 1020 1048 1078 1126 1151 1157 1176 1215 1287 1304 1309 1345 1357 1364 1367 1383 1411 1418 1429 1431 1434 1450 1457 1489 2855 2875 2882 2903 2909 2937 2961 2965 2992 2998 3006 3026 3069 3097 3108 3121", "structure_Å": "Al1 0.00 0.00 1.23; C2 -1.89 -0.94 2.30; H3 -1.01 -1.20 2.91; H4 -2.35 -1.95 2.23; C5 -2.85 0.00 3.08; H6 -2.93 0.96 2.54; C7 -4.25 -0.62 3.17; H8 -4.64 -0.91 2.18; H9 -4.22 -1.53 3.79; H10 -4.97 0.08 3.62; C11 -2.35 0.31 4.50; H12 -3.07 0.94 5.04; H13 -2.23 -0.63 5.07; H14 -1.38 0.83 4.51; C15 3.26 -0.42 2.90; H16 3.00 -1.29 2.28; H17 3.23 -0.75 3.95; H18 4.30 -0.14 2.67; C19 2.33 0.73 2.68; C20 0.91 0.71 2.97; H21 0.52 0.04 3.75; C22 0.43 2.07 2.79; H23 -0.58 2.43 3.00; C24 1.48 2.85 2.32; H25 1.45 3.91 2.09; C26 2.65 2.02 2.25; H27 3.66 2.38 2.03; Zr(s) 0.28 0.03 -1.47; Al(s) -2.10 -1.07 0.13; Al(s) 0.42 -2.56 0.02; Al(s) 0.21 2.70 -0.27"}}, "notes": ["Whatever has over nine atoms other than H is in a wider cell than the rest. Each energy is taken against its own cell's clean slab."], "doubts": ["Some of these results are doubtful; see the notes after them."], "notes_on_the_results": {"doubts": ["On a rigid slab the saddle has no imaginary mode, so its lowest one is left out of the rates."]}, "run_times": ["a search for a fragment's poses with the learned potential PET-MAD (167 atoms): 2,224 s on 16 vCPUs (AMD EPYC).", "a search for a step's saddles with the learned potential PET-MAD (167 atoms): 3,567 s on 16 vCPUs (Intel Xeon).", "rev-vdW-DF2 search for a saddle and its ends in our DFT code, with the learned potential PET-MAD choosing the steps, 2 runs (167 atoms): 726 to 6,722 s each on 16 vCPUs (AMD EPYC).", "rev-vdW-DF2 relaxation of a slab in our DFT code (140 atoms): 65 s on 16 vCPUs (AMD EPYC).", "rev-vdW-DF2 single point on a slab in our DFT code, with a search for lower electronic states, 3 runs (140 to 167 atoms): 54 to 376 s each on 16 vCPUs (AMD EPYC).", "r²SCAN+rVV10 single point on a slab in our DFT code, with a search for lower electronic states, 2 runs (140 to 167 atoms): 318 to 358 s each on 16 vCPUs (Intel Xeon).", "optB88-vdW single point on a slab in our DFT code, with a search for lower electronic states, 2 runs (140 to 167 atoms): 87 to 238 s each on 16 vCPUs (Intel Xeon).", "RPBE single point on a slab in our DFT code, with a search for lower electronic states, 2 runs (140 to 167 atoms): 33 to 68 s each on 16 vCPUs (AMD EPYC).", "searches for saddles and their ends with a learned potential, and not DFT (167 atoms): 18 s on one shared H100.", "rev-vdW-DF2 force constants of an adsorbate by finite differences in our DFT code, 5 runs (167 atoms): 863 to 3,106 s each on 16 vCPUs (AMD EPYC, Intel Xeon)."]}